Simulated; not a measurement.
{"formula": "Sn(BF4)2", "space_group": "C2/m", "property": "Seebeck coefficient against doping and temperature", "of": {"carriers": "holes"}, "method": {"name": "Boltzmann equation at a constant relaxation time, on HSE06's bands with spin–orbit coupling, as our own script fitted them to its levels and r²SCAN's", "program": "The DFT code and BoltzTraP2 26.3.1", "known_error": "In our only tests with gaps over 1 eV in r²SCAN, on three oxides and TiCoSb, whose gaps reach 2.2 eV, it fell short of all 14 measured coefficients, typically by a third."}, "notes": ["BoltzTraP2 interpolated the bands from 243 k-points that symmetry leaves distinct, and misses further points near the edges by about 1 meV.", "Each mass is that of one parabolic band with as many holes and the same conductivity or Seebeck coefficient.", "While one sign of carrier conducts, the coefficient depends on how the relaxation time changes with energy, and not on its length. The second set of values has scattering in proportion to the density of states, which in doped crystals missed measurements by more, nearly always falling short, and sometimes had the wrong sign.", "Doping only moves the Fermi level in the static crystal's bands, which is crude at 10²¹ per cm³. Phonon drag and polarons are left out, and whether the crystal can be so doped or so heated isn't calculated.", "The remaining notes are on the crystal's structure and ground state.", "The gap of a halide in r²SCAN+rVV10 is typically 25 to 35% too narrow, by our tests."], "caution": "Some of these results are doubtful; see the notes after them.", "structure": {"cell": {"a": 9.381, "b": 4.92, "c": 6.024, "beta": 113.25}, "sites": [["Sn", "2a", 0, 0, 0], ["B", "4i", 0.2057, 0, 0.6922], ["F", "4i", 0.1634, 0, 0.4424], ["F", "4i", 0.3686, 0, 0.8103], ["F", "8j", 0.1459, 0.2293, 0.7634]], "relaxed_in": "r²SCAN+rVV10", "starting_structure": "a calculated one from the Alexandria database"}, "values": {"net_doping_per_cm3": [1e+18, 1e+19, 1e+20, 1e+21], "seebeck_coefficient_microvolt_per_K": {"300 K": [690, 491, 293, 103], "600 K": [752, 554, 356, 161], "900 K": [788, 589, 391, 194]}, "seebeck_coefficient_with_scattering_by_density_of_states_microvolt_per_K": {"300 K": [675, 477, 279, 88], "600 K": [731, 533, 335, 138], "900 K": [771, 573, 374, 180]}, "seebeck_coefficient_by_axis_microvolt_per_K": {"best conducting": {"300 K": [686, 488, 290, 98], "600 K": [742, 544, 346, 163], "900 K": [788, 590, 392, 194]}, "second": {"300 K": [691, 492, 294, 105], "600 K": [754, 556, 358, 148], "900 K": [774, 576, 377, 179]}, "third": {"300 K": [746, 548, 351, 168], "600 K": [857, 659, 461, 264], "900 K": [894, 696, 497, 294]}}, "conductivity_over_relaxation_time_1e18_per_ohm_m_s": {"300 K": [0.011, 0.11, 1.1, 11], "600 K": [0.01, 0.1, 1.0, 9.7], "900 K": [0.0092, 0.092, 0.91, 8.6]}, "conductivity_over_relaxation_time_by_axis_1e18_per_ohm_m_s": {"best conducting": {"300 K": [0.018, 0.17, 1.7, 16], "600 K": [0.015, 0.15, 1.5, 14], "900 K": [0.013, 0.13, 1.3, 13]}, "second": {"300 K": [0.016, 0.16, 1.6, 15], "600 K": [0.015, 0.15, 1.5, 14], "900 K": [0.013, 0.13, 1.3, 11]}, "third": {"300 K": [0.00059, 0.0059, 0.061, 0.82], "600 K": [0.001, 0.01, 0.11, 1.3], "900 K": [0.0015, 0.015, 0.16, 1.8]}}, "fermi_level_below_the_valence_band_top_eV": {"300 K": [-0.15, -0.09, -0.03, 0.06], "600 K": [-0.35, -0.23, -0.11, 0.04], "900 K": [-0.56, -0.38, -0.2, 0.0]}, "conductivity_mass_in_electron_masses": {"300 K": [2.5, 2.5, 2.5, 2.6], "600 K": [2.7, 2.7, 2.7, 2.9], "900 K": [3.1, 3.1, 3.1, 3.3]}, "seebeck_mass_in_electron_masses": {"300 K": [4.6, 4.6, 4.5, 3.7], "600 K": [3.7, 3.7, 3.7, 3.4], "900 K": [3.3, 3.3, 3.2, 3.1]}, "highest_power_factor_over_relaxation_time_1e10_W_per_m_K2_s": {"300 K": 14, "600 K": 25, "900 K": 33}, "doping_at_that_power_factor_per_cm3": {"300 K": 4e+20, "600 K": 9e+20, "900 K": 1e+21}, "seebeck_coefficient_at_that_power_factor_microvolt_per_K": {"300 K": 169, "600 K": 173, "900 K": 194}, "gap_of_these_bands_eV": 6.26}, "ground_state": {"method": "r²SCAN+rVV10", "program": "dft", "energy_above_hull_meV_per_atom": 0, "magnetic_order": "none"}, "notes_on_the_results": {"notes": ["The bands are r²SCAN's, corrected by a fit to HSE06's own levels at 60 k-points. Near the edges the fit misses a point that is left out of it by about 2 meV, on average.", "The bands have a gap of 6.26 eV, against a gap of 5.30 eV in r²SCAN with spin–orbit coupling.", "Within 0.3 eV of their top, the valence bands have maxima at the zone-boundary point k = (0.5, 0.5, −0.5) (one valley). Here k is in the reciprocal axes of the conventional cell. Valleys with a barrier of under 15 meV between them count as one.", "The values without an axis are for grains of all orientations side by side. In so low a symmetry the axes are the conductivity's principal ones, which are found anew at each doping and temperature. It can conduct under 5% as well along the third as it does at best, so the coefficient there is of little use.", "The highest power factor is sought among the dopings of 10¹⁷ to 10²¹ per cm³ that give the coefficient the carriers' own sign, and leave the Fermi level within 0.5 eV of the gap. At 900 K it is still rising at one of those limits."]}, "run_times": {"this_property": ["r²SCAN single point, 2 runs (11 atoms): 5 s (72 k-points) and 14 s (360 k-points) on 4 vCPUs (AMD EPYC).", "r²SCAN single point with band energies (11 atoms, 72 k-points, bands at 155 k-points): 7 s on 16 vCPUs (AMD EPYC).", "r²SCAN single point with band energies, 2 runs (11 atoms, 72 k-points): 6 s (bands at 27 k-points) and 7 s (bands at 15 k-points) on 4 vCPUs (AMD EPYC).", "r²SCAN+SOC single point with band energies, 3 runs (11 atoms, 72 k-points): from 7 s (bands at 13 k-points) to 48 s (bands at 177 k-points) on 16 vCPUs (AMD EPYC), summing to 71 s.", "Gaussian-process model of a hybrid's correction to the bands, 3 runs: 1 s each on 4 vCPUs (AMD EPYC), summing to 3 s.", "HSE06+SOC single point with band energies, 2 runs (11 atoms, 36 k-points, light settings): 37 s (bands at 20 k-points) and 64 s (bands at 27 k-points) on 16 vCPUs (AMD EPYC).", "BoltzTraP2, band interpolation and Boltzmann transport (11 atoms, 3 bands, 243 irreducible k-points): 4 s on 4 vCPUs (Intel Xeon).", "BoltzTraP2, band interpolation and search for valleys (11 atoms, 3 bands, 243 irreducible k-points): 2 s on 4 vCPUs (Intel Xeon).", "Together these used 50 vCPU-minutes."]}}